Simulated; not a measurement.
{"formula": "TiOsSi", "space_group": "Ima2", "property": "relaxed structure and formation energy", "method": {"name": "r²SCAN", "program": "our DFT code", "known_error": "On alloys and other crystals with few anions or none in our tests, it missed measured formation enthalpies by 0.05 eV per atom and volumes by 1.5% on average. Its competing phases and elements may have used one too. Put on one zero, their energies agreed within 0.13 meV per atom in nine of ten, but about one magnetic run in fifty ended in another state."}, "notes": ["A learned potential took the relaxation's first steps, and DFT finished it. No distortion of lower symmetry was looked for, except any that an order of spins or orbitals brings, so the crystal may be unstable against one.", "The values with spin–orbit coupling rest on a further run, with no atom moved. All the others leave it out. In our tests on six compounds, our DFT code and VASP differed by 0.01 eV per atom on average in the coupling's effect on the formation energy.", "The hull is built from a list of measured and predicted phases of these elements, in the same method. Most of those were relaxed by a learned potential and then loosely by DFT, which in a few left the potential's cell as it was.", "In our tests the cohesive energies of 22 transition metals missed by 0.4 eV per atom on average, and a compound carries its elements' errors in proportion.", "The states at the Fermi level are averaged over about 0.1 eV.", "A label such as Ti1 counts that element's sites, in the structure's order.", "The formation energy is relative to ω-Ti (lower in r²SCAN than its usual form), hcp Os and diamond Si."], "values": {"formation_energy_eV_per_atom": -0.84, "energy_above_hull_meV_per_atom": 0, "cohesive_energy_eV_per_atom": 6.66, "band_gap_eV": 0.0, "states_at_fermi_level_per_eV_per_atom": 0.28, "unenhanced_sommerfeld_coefficient_mJ_per_K2_per_mol_of_atoms": 0.66, "density_g_per_cm3": 10.35, "volume_Å3_per_atom": 14.23, "magnetic_order": "none", "formation_energy_with_spin_orbit_eV_per_atom": -0.83, "band_gap_with_spin_orbit_eV": 0.0, "states_at_fermi_level_with_spin_orbit_per_eV_per_atom": 0.3, "dimensions_of_bonding": 3, "is_polar": true, "nearest_neighbours_Å": {"Os–Si": 2.41, "Ti–Si": 2.61}, "neighbours": {"Ti1": "5 Si (2 at 2.62, 2 at 2.63 and 1 at 2.67 Å), 6 Os (2 at 2.77, 2 at 2.83 and 2 at 3.10 Å) and 3 Ti (1 at 3.19, 1 at 3.31 and 1 at 3.36 Å)", "Ti2": "5 Si (2 at 2.62 and 3 at 2.64 Å), 6 Os (2 at 2.78, 2 at 3.07 and 2 at 3.25 Å) and 4 Ti (1 at 3.19, 2 at 3.29 and 1 at 3.36 Å) [1 more Si at 3.20 Å]", "Ti3": "5 Si (2 at 2.61, 2 at 2.64 and 1 at 2.90 Å), 6 Os (4 at 2.73 and 2 at 2.83 Å) and 1 Ti at 3.31 Å", "Os1": "4 Si (2 at 2.47 and 2 at 2.48 Å), 6 Ti (2 at 2.77, 2 at 2.83 and 2 at 3.07 Å) and 2 Os at 2.84 Å", "Os2": "4 Si (1 at 2.41, 2 at 2.45 and 1 at 2.46 Å), 6 Ti at 2.73 to 3.25 Å and 3 Os (1 at 2.84, 1 at 2.88 and 1 at 3.04 Å)", "Si1": "6 Os (2 at 2.41, 2 at 2.46 and 2 at 2.48 Å) and 3 Ti (1 at 2.64, 1 at 2.67 and 1 at 2.90 Å)", "Si2": "3 Os (2 at 2.45 and 1 at 2.47 Å) and 6 Ti at 2.61 to 2.64 Å"}, "shortest_distances_of_other_pairs_Å": {"Si–Si": 3.44}, "lowest_mixture_of_other_formulas": [{"formula": "Ti2OsSi2", "space_group": "P4/mbm", "share_of_atoms": 0.556, "formation_energy_eV_per_atom": -0.782, "structure_is_from": "Alexandria"}, {"formula": "Os2TiSi", "space_group": "Fm-3m", "share_of_atoms": 0.444, "formation_energy_eV_per_atom": -0.703, "structure_is_from": "the Materials Project"}], "energy_above_that_mixture_meV_per_atom": -93}, "structure": {"cell": {"a": 7.091, "b": 11.164, "c": 6.471}, "sites": [["Ti", "4b", 0.25, 0.0035, 0], ["Ti", "4b", 0.25, 0.2241, 0.3521], ["Ti", "4b", 0.25, 0.6961, 0.8777], ["Os", "4a", 0, 0, 0.3287], ["Os", "8c", 0.0358, 0.6269, 0.2075], ["Si", "4b", 0.25, 0.0322, 0.5905], ["Si", "8c", 0.0072, 0.6673, 0.579]], "relaxed_in": "r²SCAN", "before_relaxation": {"source": "a calculated one from the Materials Project", "space_group": "Ima2", "cell": {"a": 7.097, "b": 11.172, "c": 6.474}, "sites": [["Ti", "4b", 0.25, 0.0035, 0], ["Ti", "4b", 0.25, 0.2238, 0.3522], ["Ti", "4b", 0.25, 0.6961, 0.8773], ["Os", "4a", 0, 0, 0.328], ["Os", "8c", 0.0355, 0.627, 0.2073], ["Si", "4b", 0.25, 0.0319, 0.5903], ["Si", "8c", 0.0071, 0.6673, 0.5786]]}}, "notes_on_the_results": {"notes": ["Learned potentials relaxed some other structures of this formula and put them higher, and DFT didn't calculate them, so one may still be lower. The nearest are in space groups P-62m and Pnma, and are estimated to lie about 50 and 60 meV per atom higher.", "The relaxed crystal is itself among the listed phases, one from the Materials Project, and the Materials Project or the COD lists a sample in its space group.", "No lower state came from starting with parallel or opposed spins.", "It has no gap, as the valence and conduction bands overlap, by at least 0.60 eV.", "With spin–orbit coupling it has no gap, as the valence and conduction bands overlap by at least 0.58 eV. Without it there is none, as they overlap by at least 0.60 eV. The two overlaps come from different k-points, so a change in them needn't all be the coupling's."]}, "run_times": {"relaxation_and_ground_state": ["Our DFT code, r²SCAN single point, 2 runs (18 atoms): 27 s (128 k-points, light settings) and 39 s (32 k-points, spin-polarised) on 4 vCPUs (AMD EPYC).", "Our DFT code, r²SCAN single point, 9 runs: from 20 s (18 atoms, 128 k-points, spin-polarised, light settings) to 81 s (36 atoms, 64 k-points, spin-polarised, light settings) on 16 vCPUs (AMD EPYC), summing to 5.8 min.", "Our DFT code, r²SCAN relaxation (18 atoms, 144 k-points, 7 steps): 27 s on 16 vCPUs (AMD EPYC).", "Our DFT code, r²SCAN single point with band energies, 4 runs (18 atoms, 180 k-points): from 15 s (bands at 15 k-points) to 77 s (bands at 523 k-points) on 16 vCPUs (AMD EPYC), summing to 2.4 min.", "Our DFT code, r²SCAN single point with density of states (18 atoms, 75 k-points, 600-point k-mesh for the density of states): 28 s on 16 vCPUs (AMD EPYC).", "Our DFT code, r²SCAN+SOC single point with density of states (18 atoms, 75 k-points, 600-point k-mesh for the density of states): 72 s on 16 vCPUs (AMD EPYC).", "Our DFT code, r²SCAN+SOC single point with band energies (18 atoms, 75 k-points, bands at 12 k-points): 54 s on 16 vCPUs (AMD EPYC).", "Together these used 3.1 vCPU-hours."]}}